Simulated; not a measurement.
{"formula": "Ce2ThO6", "space_group": "Immm", "property": "Bader charges", "method": {"name": "r²SCAN, with Bader's analysis of the density", "program": "our DFT code", "known_error": "In our tests on over 100 crystals, our DFT code's and VASP's mean charges of an element differed by 0.01 e in the median, and by about 0.3 e at most, in perchlorates, where our DFT code's match a calculation with all the electrons."}, "notes": ["A Bader charge is not an oxidation state: in a salt it's usually smaller, and in an alloy it also counts how the atoms share the space.", "Our own script averages the atoms' charges, and gives any maximum of the density on a bond between two like atoms of a non-metal or metalloid to those atoms.", "The values leave out spin–orbit coupling.", "The remaining notes are on the crystal's structure and ground state.", "The gap in r²SCAN is typically 20 to 30% too narrow, by our tests.", "With spin–orbit coupling a gap in r²SCAN is usually too narrow, so it needn't be nearer the real one than the gap without."], "values": {"mean_charges_e": {"Ce": 2.4, "Th": 2.77, "O": -1.26}, "mean_basin_volumes_Å3": {"Ce": 15.1, "Th": 16.9, "O": 12.9}}, "structure": {"cell": {"a": 3.89, "b": 5.494, "c": 11.644}, "sites": [["Ce", "4i", 0, 0, 0.3322], ["Th", "2a", 0, 0, 0], ["O", "4h", 0, 0.2453, 0.5], ["O", "8l", 0, 0.2524, 0.169]], "relaxed_in": "r²SCAN", "starting_structure": "a calculated one from the Materials Project"}, "ground_state": {"method": "r²SCAN", "program": "our DFT code", "energy_above_hull_meV_per_atom": 7, "magnetic_order": "none"}, "run_times": {"this_property": ["Our DFT code, r²SCAN single point with Bader charges (9 atoms, 320 k-points): 44 s on 4 vCPUs (Intel Xeon)."]}}